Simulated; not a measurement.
{"material": "amorphous Ge₃₀Si₃₀Se₄₀", "nominal_atomic_percent": {"Ge": 30.0, "Se": 40.0, "Si": 30.0}, "how_its_cells_were_made": "A learned potential (a NEP) cooled 6 melts of about 100 atoms (starting temperature 1200 K) at 0.7 K/ps, under 0.3 GPa, and another, PET-MAD, annealed them. VASP, in r²SCAN+rVV10 without spin, then relaxed each glass's atoms and volume at 0 K. The melts were cooled under a load, which was chosen to bring six trial glasses near their measured densities. So fast a quench leaves more disorder than a real glass has, and the composition may really crystallise or unmix.", "cell": "Number 2 of 6. One cell's values scatter about the glass's.", "atoms_in_the_cell": {"Ge": 30, "Se": 40, "Si": 30}, "structure": {"method": "A learned potential's quench, last relaxed in r²SCAN+rVV10 by our DFT code.", "cubic_cell_side_angstrom": 13.722, "positions_angstrom": {"Ge": [[9.95, 6.03, 9.55], [7.44, 9.63, 12.6], [2.43, 0.72, 12.04], [2.92, 9.96, 8.12], [9.42, 4.33, 13.65], [0.59, 10.04, 0.69], [10.47, 10.34, 5.6], [13.58, 11.19, 2.72], [10.77, 9.4, 7.83], [6.25, 10.3, 10.5], [11.81, 9.76, 3.58], [3.05, 12.12, 11.92], [5.51, 0.79, 1.84], [6.7, 0.13, 12.01], [4.02, 1.82, 13.64], [3.61, 11.04, 2.67], [13.41, 5.61, 10.95], [10.29, 4.48, 2.31], [3.22, 7.26, 1.2], [0.68, 7.65, 1.37], [11.47, 12.81, 6.11], [8.86, 0.03, 1.18], [5.51, 9.41, 3.19], [5.51, 5.84, 11.73], [2.85, 10.86, 0.31], [13.31, 10.28, 10.53], [4.62, 6.49, 9.54], [9.57, 6.16, 12.01], [13.49, 7.87, 9.83], [7.47, 7.35, 11.58]], "Se": [[3.77, 13.28, 7.03], [13.22, 4.2, 7.37], [13.47, 11.45, 6.88], [6.28, 6.1, 7.9], [4.89, 10.06, 5.57], [6.69, 12.73, 0.48], [13.18, 6.2, 13.39], [3.91, 7.5, 3.44], [9.64, 12.09, 2.69], [4.22, 13.29, 3.58], [6.16, 3.73, 10.73], [3.18, 4.32, 7.01], [6.77, 1.2, 8.65], [1.07, 4.07, 3.77], [7.4, 12.86, 5.5], [9.6, 10.1, 11.38], [10.81, 13.06, 8.54], [3.11, 1.57, 9.84], [1.0, 1.31, 5.84], [1.89, 4.73, 10.73], [0.83, 7.65, 6.07], [10.22, 3.7, 9.03], [2.76, 3.77, 0.4], [12.02, 1.17, 3.21], [8.92, 13.61, 11.16], [8.39, 5.14, 3.86], [4.24, 8.95, 13.58], [6.1, 5.05, 1.55], [11.75, 6.04, 4.65], [5.81, 2.65, 5.24], [1.73, 10.97, 4.17], [13.15, 1.74, 10.07], [8.75, 8.25, 2.06], [13.08, 2.8, 13.69], [7.28, 11.0, 8.5], [9.21, 2.07, 5.95], [4.25, 8.89, 9.95], [1.66, 11.45, 10.0], [8.36, 8.97, 5.55], [1.47, 0.67, 1.99]], "Si": [[0.03, 1.15, 12.23], [12.06, 11.18, 8.64], [0.45, 1.86, 3.69], [10.89, 9.7, 13.21], [5.15, 12.39, 10.79], [4.34, 5.39, 0.12], [4.74, 0.15, 9.01], [10.94, 2.75, 12.75], [11.79, 3.49, 10.68], [13.1, 13.38, 1.85], [12.45, 13.15, 13.25], [7.34, 3.38, 0.48], [10.28, 0.46, 12.94], [2.51, 5.73, 8.73], [11.66, 7.33, 8.43], [6.06, 2.39, 12.54], [1.23, 3.59, 6.03], [8.43, 9.13, 7.85], [10.21, 10.03, 1.75], [7.87, 7.21, 9.13], [7.9, 3.02, 4.3], [1.57, 7.84, 8.24], [12.44, 7.55, 3.07], [12.8, 6.35, 6.64], [11.13, 7.37, 13.34], [12.82, 10.87, 12.78], [10.59, 6.85, 1.79], [7.67, 1.86, 2.25], [7.15, 1.22, 6.4], [5.23, 12.27, 5.55]]}}, "density": {"method": "The volume that VASP's r²SCAN+rVV10 gave after the learned potential's quench.", "known_error": "It was about 4% under the measured density in 32 chalcogenide glasses and films.", "g_per_cm3": 3.97}, "thermal_conductivity": {"method": "Calculated by the harmonic theory of Allen and Feldman, in r²SCAN+rVV10 without spin, by our plane-wave PAW DFT code. That relaxed the cell's atoms again at its volume, to 0.003 eV/Å, and found its force constants by perturbation theory, at 300 eV and Γ. They were interpolated to 4×4×4 wavevectors. The long-ranged forces of the Born charges are left out in this cell, where the filled and empty levels at that k-point, which may be a defect's, lie within 0.5 eV, and the levels there are smeared by 0.05 eV. A mode's diffusivity sums its couplings to the others by the heat flux, and we gave that sum's delta function a Gaussian's standard deviation of 0.57 meV, which is four spacings of the lower half of the modes. The modes have Bose–Einstein statistics, and the structure is frozen at every temperature. Anharmonicity, the long free paths of sound waves, any electrons' heat and a film's interfaces are left out.", "known_error": "It usually reads low, and it failed its check on changes. For about 35 chalcogenide glasses and films at room temperature, it gave a median of about 0.75 of the measured value, and 0.6 to 1.15 for eight in ten. Most bulk selenides read about 0.7, as did Ge₂Sb₂Te₅, the best-measured film, while one laboratory's films and two Te-rich glasses mostly read high. It followed the changes among bulk Ge–Ga–Se glasses, but among like tellurides it did worse than assuming none. Other temperatures are unchecked, and many such glasses soften or crystallise below 600 K.", "at_300_k_w_per_m_k": 0.218, "along_x_y_and_z_at_300_k_w_per_m_k": [0.204, 0.223, 0.226], "by_temperature_w_per_m_k": {"100 K": 0.182, "150 K": 0.201, "200 K": 0.21, "250 K": 0.215, "300 K": 0.218, "400 K": 0.221, "500 K": 0.222, "600 K": 0.223}}, "run_times": ["r²SCAN+rVV10 relaxation, perturbation theory and Allen–Feldman sums in our DFT code (100 atoms): 662 s on 16 vCPUs (AMD EPYC)."]}